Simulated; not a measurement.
{"formula": "Ba2MnWO6", "space_group": "Fm-3m", "property": "magnetocrystalline anisotropy and orbital moments", "method": {"name": "r²SCAN with spin–orbit coupling, by second variation with a local stand-in for r²SCAN's exchange–correlation kernel in the spins' response", "program": "dft", "known_error": "On insulators with first-row d³ or high-spin d⁵ ions in our tests, it missed the measured anisotropy by up to 0.35 meV per magnetic atom."}, "notes": ["In the calculated order, spins are opposed in half of the Mn–Mn pairs at 5.81 Å and in all at 8.22 Å. The real crystal's pattern can be another.", "Spin–orbit coupling is added to the collinear state by second variation. In r²SCAN the spin moments within atomic spheres are Mn ±4.19 μB. This calculation leaves out the U, so its moments and gap differ from the ground state's. Without spin–orbit coupling, and on a rough k-mesh, the gap is about 1.7 eV.", "Orbital moments are means over a site's atoms, within atomic spheres, in second variation, and positive where parallel to the atom's spin.", "The finest k-mesh has 256 points, with 155 empty bands and a smearing of 0.05 eV.", "The anisotropy is for 0 K, and includes the dipolar energy. We haven't tested the orbital moments against measurements.", "The remaining notes are on the crystal's structure and ground state.", "In our tests on oxides of divalent Mn or Ni, the gap in r²SCAN with a U was mostly too narrow, by up to 1.8 eV.", "r²SCAN+U can choose the wrong magnetic order, or give one to a crystal that really has none."], "values": {"anisotropy_constant_MJ_per_m3": -0.059, "anisotropy_energy_meV_per_magnetic_atom": -0.051, "easy_plane_at_right_angles_to": "[1 1 −1]", "direction_is_clear_of_the_known_error": false, "orbital_moments_μB": {"spins along [1 1 −1]": {"Mn": 0.009}, "spins along [1 −1 0]": {"Mn": 0.009}}}, "structure": {"cell": {"a": 8.222}, "sites": [["Ba", "8c", 0.25, 0.25, 0.25], ["Mn", "4a", 0, 0, 0], ["W", "4b", 0.5, 0.5, 0.5], ["O", "24e", 0.2656, 0, 0]], "relaxed_in": "r²SCAN+U (U = 1.7 eV on Mn and 3 eV on W)", "starting_structure": "a calculated one from the Materials Project"}, "ground_state": {"method": "r²SCAN+U", "program": "dft", "energy_above_hull_meV_per_atom": 0, "magnetic_order": "antiferromagnetic"}, "notes_on_the_results": {"notes": ["The spins come out lying in the plane at right angles to [1 1 −1]. Along [1 1 −1] they cost 0.051 meV per magnetic atom more, so K = −0.059 MJ/m³. In our tests on insulators semilocal functionals have missed by as much as this K, so which direction is easiest is in some doubt. The order has less symmetry than the crystal, and this is for the domain whose spins are reversed by the shortest step along [110] and kept by that along [011].", "In meV per magnetic atom, the energy along [1 −1 0] less that along [1 1 −1] is made of −0.002 from spin–orbit coupling in second variation and −0.049 from the dipolar fields of every atom's moment, an anion's too (without a sample's shape). Half the change in each element's spin–orbit energy is Ba +0.000, Mn +0.000, W −0.001, O +0.000. That splits what two elements cause together equally between them, and would add up to the first part if second order were exact."]}, "run_times": {"this_property": ["r²SCAN single point with force-theorem magnetic anisotropy (20 atoms, 32 k-points, spin-polarised): 34 s on 4 vCPUs (AMD EPYC).", "r²SCAN single point with force-theorem magnetic anisotropy (20 atoms, 32 k-points, 256-point k-mesh for the non-self-consistent bands, spin-polarised): 58 s on 16 vCPUs (Intel Xeon).", "pymatgen, Ewald sums of magnetic dipoles: 1 s on 4 vCPUs (AMD EPYC).", "Together these used 18 vCPU-minutes."]}}